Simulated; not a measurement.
{"series": "Ions by the loss of OH from Ga(OH)2X, in the gas", "what_changes": "the ligand X", "about": "These values are gathered from the members' own records, and the series may have further members that aren't given here. A pair of members is compared in the methods that have both. The methods disagree on it if two put it in opposite orders, each by more than any stated margin, and it's otherwise too close to tell if one is within that margin. Signs are counted likewise. A percentage is null where the mean size is within the margin. Agreement between methods doesn't show that they're right.", "quantities": [{"quantity": "the threshold at 0 K of dissociative attachment, with the electron on what is lost, in eV", "methods_and_checks": ["A threshold is the least energy that an electron has to bring for the parts at rest, with no barrier or resonance calculated, and a negative one means that the step gives out energy. Single points in PySCF, in a triple-zeta basis with diffuse functions (quadruple zeta for CCSD(T)), on ωB97X-D3(BJ) structures, with a shared spin–orbit shift and, unless the value is vertical, zero-point energy. A member may never have been made. Each ion has the lowest form that any start reached. Other isomers weren't searched for, and may lie lower. Thresholds of attachment aren't checked against measurements."], "members": [{"member": "e⁻ + GaH(OH)2 → GaH(OH) + OH⁻ (X = H)", "ωB97M-V": 2.73, "PBE0-D3(BJ)": 2.73, "r²SCAN-D4": 2.69, "B2GP-PLYP-D3(BJ)": 2.75, "CCSD(T)": 2.79}, {"member": "e⁻ + GaMe(OH)2 → GaMe(OH) + OH⁻ (X = Me)", "ωB97M-V": 2.74, "PBE0-D3(BJ)": 2.74, "r²SCAN-D4": 2.7, "B2GP-PLYP-D3(BJ)": 2.76, "CCSD(T)": 2.8}, {"member": "e⁻ + GaF(OH)2 → GaF(OH) + OH⁻ (X = F)", "ωB97M-V": 2.53, "PBE0-D3(BJ)": 2.54, "r²SCAN-D4": 2.49, "B2GP-PLYP-D3(BJ)": 2.57, "CCSD(T)": 2.63}, {"member": "e⁻ + GaCl(OH)2 → GaCl(OH) + OH⁻ (X = Cl)", "ωB97M-V": 2.53, "PBE0-D3(BJ)": 2.54, "r²SCAN-D4": 2.5, "B2GP-PLYP-D3(BJ)": 2.56, "CCSD(T)": 2.62}, {"member": "e⁻ + Ga(OH)3 → Ga(OH)2 + OH⁻ (X = OH, hydroxo)", "ωB97M-V": 2.59, "PBE0-D3(BJ)": 2.59, "r²SCAN-D4": 2.52, "B2GP-PLYP-D3(BJ)": 2.61, "CCSD(T)": 2.68}], "agreement": {"margin": 0.05, "all methods": {"on_each_member's_sign": {"agree": 5, "disagree": 0}, "on_each_pair's_order": {"agree": 6, "disagree": 0, "too_close_to_tell": 4}}, "PBE0-D3(BJ) against ωB97M-V": {"on_each_member's_sign": {"agree": 5, "disagree": 0}, "on_each_pair's_order": {"agree": 6, "disagree": 0, "too_close_to_tell": 4}, "mean_difference": 0.004, "mean_absolute_difference_as_percent_of_the_mean_size": 0.2, "mean_absolute_difference_in_changes_between_members_as_percent_of_their_mean_size": 4.8}, "r²SCAN-D4 against ωB97M-V": {"on_each_member's_sign": {"agree": 5, "disagree": 0}, "on_each_pair's_order": {"agree": 6, "disagree": 0, "too_close_to_tell": 4}, "mean_difference": -0.044, "mean_absolute_difference_as_percent_of_the_mean_size": 1.7, "mean_absolute_difference_in_changes_between_members_as_percent_of_their_mean_size": 12.9}, "B2GP-PLYP-D3(BJ) against ωB97M-V": {"on_each_member's_sign": {"agree": 5, "disagree": 0}, "on_each_pair's_order": {"agree": 6, "disagree": 0, "too_close_to_tell": 4}, "mean_difference": 0.026, "mean_absolute_difference_as_percent_of_the_mean_size": 1.0, "mean_absolute_difference_in_changes_between_members_as_percent_of_their_mean_size": 8.1}, "CCSD(T) against ωB97M-V": {"on_each_member's_sign": {"agree": 5, "disagree": 0}, "on_each_pair's_order": {"agree": 7, "disagree": 0, "too_close_to_tell": 3}, "mean_difference": 0.08, "mean_absolute_difference_as_percent_of_the_mean_size": 3.0, "mean_absolute_difference_in_changes_between_members_as_percent_of_their_mean_size": 17.7}}}, {"quantity": "the threshold at 0 K of dissociative ionisation, in eV", "methods_and_checks": ["A threshold is the least energy that an electron has to bring for the parts at rest, with no barrier or resonance calculated, and a negative one means that the step gives out energy. Single points in PySCF, in a triple-zeta basis with diffuse functions (quadruple zeta for CCSD(T)), on ωB97X-D3(BJ) structures, with a shared spin–orbit shift and, unless the value is vertical, zero-point energy. A member may never have been made. Each ion has the lowest form that any start reached. Other isomers weren't searched for, and may lie lower. The check that follows covers only the members that are marked as within it. On 16 measured thresholds of dissociative ionisation (of halomethanes, three hydrides and three carbonyls), ωB97M-V is off by a mean of 0.25 eV (2.1%), which passes the limit of 3% that was set beforehand, as do its trends."], "members": [{"member": "e⁻ + GaH(OH)2 → GaH(OH)⁺ + OH + 2 e⁻ (X = H)", "ωB97M-V": 11.67, "PBE0-D3(BJ)": 11.61, "r²SCAN-D4": 11.72, "B2GP-PLYP-D3(BJ)": 11.72, "CCSD(T)": 11.84}, {"member": "e⁻ + GaMe(OH)2 → GaMe(OH)⁺ + OH + 2 e⁻ (X = Me)", "ωB97M-V": 11.14, "PBE0-D3(BJ)": 11.04, "r²SCAN-D4": 11.15, "B2GP-PLYP-D3(BJ)": 11.17, "CCSD(T)": 11.32}, {"member": "e⁻ + GaF(OH)2 → GaF(OH)⁺ + OH + 2 e⁻ (X = F)", "ωB97M-V": 12.72, "PBE0-D3(BJ)": 12.64, "r²SCAN-D4": 12.72, "B2GP-PLYP-D3(BJ)": 12.76, "CCSD(T)": 12.87}, {"member": "e⁻ + GaCl(OH)2 → GaCl(OH)⁺ + OH + 2 e⁻ (X = Cl)", "ωB97M-V": 12.2, "PBE0-D3(BJ)": 12.12, "r²SCAN-D4": 12.23, "B2GP-PLYP-D3(BJ)": 12.23, "CCSD(T)": 12.36}, {"member": "e⁻ + Ga(OH)3 → Ga(OH)2⁺ + OH + 2 e⁻ (X = OH, hydroxo)", "ωB97M-V": 12.06, "PBE0-D3(BJ)": 11.97, "r²SCAN-D4": 12.05, "B2GP-PLYP-D3(BJ)": 12.09, "CCSD(T)": 12.22}], "agreement": {"margin": 0.05, "all methods": {"on_each_member's_sign": {"agree": 5, "disagree": 0}, "on_each_pair's_order": {"agree": 10, "disagree": 0}}, "PBE0-D3(BJ) against ωB97M-V": {"on_each_member's_sign": {"agree": 5, "disagree": 0}, "on_each_pair's_order": {"agree": 10, "disagree": 0}, "mean_difference": -0.082, "mean_absolute_difference_as_percent_of_the_mean_size": 0.7, "mean_absolute_difference_in_changes_between_members_as_percent_of_their_mean_size": 2.4}, "r²SCAN-D4 against ωB97M-V": {"on_each_member's_sign": {"agree": 5, "disagree": 0}, "on_each_pair's_order": {"agree": 10, "disagree": 0}, "mean_difference": 0.016, "mean_absolute_difference_as_percent_of_the_mean_size": 0.2, "mean_absolute_difference_in_changes_between_members_as_percent_of_their_mean_size": 4.1}, "B2GP-PLYP-D3(BJ) against ωB97M-V": {"on_each_member's_sign": {"agree": 5, "disagree": 0}, "on_each_pair's_order": {"agree": 10, "disagree": 0}, "mean_difference": 0.036, "mean_absolute_difference_as_percent_of_the_mean_size": 0.3, "mean_absolute_difference_in_changes_between_members_as_percent_of_their_mean_size": 1.4}, "CCSD(T) against ωB97M-V": {"on_each_member's_sign": {"agree": 5, "disagree": 0}, "on_each_pair's_order": {"agree": 10, "disagree": 0}, "mean_difference": 0.164, "mean_absolute_difference_as_percent_of_the_mean_size": 1.4, "mean_absolute_difference_in_changes_between_members_as_percent_of_their_mean_size": 1.9}}}, {"quantity": "the threshold at 0 K of dissociative attachment, with the electron on what remains, in eV", "methods_and_checks": ["A threshold is the least energy that an electron has to bring for the parts at rest, with no barrier or resonance calculated, and a negative one means that the step gives out energy. Single points in PySCF, in a triple-zeta basis with diffuse functions (quadruple zeta for CCSD(T)), on ωB97X-D3(BJ) structures, with a shared spin–orbit shift and, unless the value is vertical, zero-point energy. A member may never have been made. Each ion has the lowest form that any start reached. Other isomers weren't searched for, and may lie lower. Thresholds of attachment aren't checked against measurements."], "members": [{"member": "e⁻ + GaH(OH)2 → GaH(OH)⁻ + OH (X = H)", "ωB97M-V": 2.99, "PBE0-D3(BJ)": 2.97, "r²SCAN-D4": 3.0, "B2GP-PLYP-D3(BJ)": 3.16, "CCSD(T)": 3.13}, {"member": "e⁻ + GaMe(OH)2 → GaMe(OH)⁻ + OH (X = Me)", "ωB97M-V": 3.09, "PBE0-D3(BJ)": 3.07, "r²SCAN-D4": 3.08, "B2GP-PLYP-D3(BJ)": 3.19, "CCSD(T)": 3.18}, {"member": "e⁻ + GaF(OH)2 → GaF(OH)⁻ + OH (X = F)", "ωB97M-V": 1.71, "PBE0-D3(BJ)": 1.74, "r²SCAN-D4": 1.75, "B2GP-PLYP-D3(BJ)": 1.86, "CCSD(T)": 1.9}, {"member": "e⁻ + GaCl(OH)2 → GaCl(OH)⁻ + OH (X = Cl)", "ωB97M-V": 1.52, "PBE0-D3(BJ)": 1.55, "r²SCAN-D4": 1.57, "B2GP-PLYP-D3(BJ)": 1.66, "CCSD(T)": 1.69}, {"member": "e⁻ + Ga(OH)3 → Ga(OH)2⁻ + OH (X = OH, hydroxo)", "ωB97M-V": 2.2, "PBE0-D3(BJ)": 2.22, "r²SCAN-D4": 2.2, "B2GP-PLYP-D3(BJ)": 2.33, "CCSD(T)": 2.35}], "agreement": {"margin": 0.05, "all methods": {"on_each_member's_sign": {"agree": 5, "disagree": 0}, "on_each_pair's_order": {"agree": 9, "disagree": 0, "too_close_to_tell": 1}}, "PBE0-D3(BJ) against ωB97M-V": {"on_each_member's_sign": {"agree": 5, "disagree": 0}, "on_each_pair's_order": {"agree": 10, "disagree": 0}, "mean_difference": 0.008, "mean_absolute_difference_as_percent_of_the_mean_size": 1.0, "mean_absolute_difference_in_changes_between_members_as_percent_of_their_mean_size": 3.4}, "r²SCAN-D4 against ωB97M-V": {"on_each_member's_sign": {"agree": 5, "disagree": 0}, "on_each_pair's_order": {"agree": 10, "disagree": 0}, "mean_difference": 0.018, "mean_absolute_difference_as_percent_of_the_mean_size": 1.0, "mean_absolute_difference_in_changes_between_members_as_percent_of_their_mean_size": 3.6}, "B2GP-PLYP-D3(BJ) against ωB97M-V": {"on_each_member's_sign": {"agree": 5, "disagree": 0}, "on_each_pair's_order": {"agree": 9, "disagree": 0, "too_close_to_tell": 1}, "mean_difference": 0.138, "mean_absolute_difference_as_percent_of_the_mean_size": 6.0, "mean_absolute_difference_in_changes_between_members_as_percent_of_their_mean_size": 3.6}, "CCSD(T) against ωB97M-V": {"on_each_member's_sign": {"agree": 5, "disagree": 0}, "on_each_pair's_order": {"agree": 9, "disagree": 0, "too_close_to_tell": 1}, "mean_difference": 0.148, "mean_absolute_difference_as_percent_of_the_mean_size": 6.4, "mean_absolute_difference_in_changes_between_members_as_percent_of_their_mean_size": 5.2}}}]}